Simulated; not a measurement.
{"formula": "Ba4La2Ti3Nb2O18", "space_group": "R-3m", "property": "electric field gradients and quadrupole couplings", "method": {"name": "r²SCAN", "program": "dft", "known_error": "In our tests on 74 crystals, 83 quadrupole couplings of various elements lay typically 10% from the measured ones, and within 25% four times in five, though small ones can be far off."}, "notes": ["The gradients are for atoms at rest. Vzz is the tensor's principal value of largest size. A coupling is the size of eQVzz/h, for the isotope's tabulated quadrupole moment Q (Stone, IAEA, INDC(NDS)-0833, 2021). A site's number counts its element's sites in the structure's order.", "The remaining notes are on the crystal's structure and ground state.", "The gap in r²SCAN is typically 20 to 30% too narrow, by our tests."], "caution": "Some of these results are doubtful; see the notes after them.", "structure": {"cell": {"a": 5.668, "c": 41.591}, "sites": [["Ba", "6c", 0, 0, 0.1879], ["Ba", "6c", 0, 0, 0.3603], ["La", "6c", 0, 0, 0.0852], ["Ti", "3a", 0, 0, 0], ["Ti", "6c", 0, 0, 0.2778], ["Nb", "6c", 0, 0, 0.4468], ["O", "18h", 0.1627, 0.8373, 0.1333], ["O", "18h", 0.163, 0.837, 0.9717], ["O", "18h", 0.1645, 0.8355, 0.2523]], "relaxed_in": "r²SCAN", "starting_structure": "a calculated one from the Materials Project"}, "values": {"sites": {"Ba1": {"Vzz_1e21_V_per_m2": 0.196, "asymmetry": 0.0, "isotope": "137Ba", "quadrupole_coupling_size_MHz": 1.12, "highest_NQR_line_MHz": 0.56}, "Ba2": {"Vzz_1e21_V_per_m2": 0.63, "asymmetry": 0.0, "isotope": "137Ba", "quadrupole_coupling_size_MHz": 3.58, "highest_NQR_line_MHz": 1.79}, "La": {"Vzz_1e21_V_per_m2": -9.22, "asymmetry": 0.0, "isotope": "139La", "quadrupole_coupling_size_MHz": 45.9, "highest_NQR_line_MHz": 9.84}, "Ti1": {"Vzz_1e21_V_per_m2": -0.64, "asymmetry": 0.0, "isotope": "49Ti", "quadrupole_coupling_size_MHz": 3.83, "highest_NQR_line_MHz": 0.821}, "Ti2": {"Vzz_1e21_V_per_m2": 1.36, "asymmetry": 0.0, "isotope": "49Ti", "quadrupole_coupling_size_MHz": 8.15, "highest_NQR_line_MHz": 1.75}, "Nb": {"Vzz_1e21_V_per_m2": 9.41, "asymmetry": 0.0, "Vzz_axis": "along c", "isotope": "93Nb", "quadrupole_coupling_size_MHz": 72.8, "highest_NQR_line_MHz": 12.1}, "O1": {"Vzz_1e21_V_per_m2": -2.26, "asymmetry": 0.57, "isotope": "17O", "quadrupole_coupling_size_MHz": 1.4, "highest_NQR_line_MHz": 0.398}, "O2": {"Vzz_1e21_V_per_m2": 2.13, "asymmetry": 0.86, "isotope": "17O", "quadrupole_coupling_size_MHz": 1.32, "highest_NQR_line_MHz": 0.357}, "O3": {"Vzz_1e21_V_per_m2": -2.47, "asymmetry": 0.35, "isotope": "17O", "quadrupole_coupling_size_MHz": 1.53, "highest_NQR_line_MHz": 0.448}}}, "ground_state": {"method": "r²SCAN", "program": "dft", "energy_above_hull_meV_per_atom": 22, "magnetic_order": "none"}, "notes_on_the_results": {"notes": ["By Löwdin's projections, Nb's d orbitals hold 3.12 electrons, and dxy + dx²−y² − (dxz + dyz)/2 − dz² is +0.10, with z along the axis of Vzz. These counts move charge from anions to cations, so they compare only between sites with like neighbours, and to about 0.03 electron. A positive imbalance makes Vzz more positive, but uneven p orbitals, which aren't counted, often outweigh it.", "Where the asymmetry is near 1, Vzz's sign and axis say little."]}, "run_times": {"this_property": ["r²SCAN single point with electric field gradients (29 atoms, 121 k-points): 11 s on 16 vCPUs (AMD EPYC).", "r²SCAN single point (29 atoms, 121 k-points): 11 s on 16 vCPUs (AMD EPYC).", "Together these used 5.9 vCPU-minutes."]}}